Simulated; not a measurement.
{"formula": "CaLaMnNbO6", "space_group": "Pc", "property": "effective masses", "method": {"name": "r²SCAN+U without spin–orbit coupling or phonons, as the bare bands' conductivity masses, averaged over each edge's carriers at 300 K", "program": "The DFT code and BoltzTraP2 26.3.1"}, "notes": ["A carrier's mass is the harmonic mean over directions.", "The distance to the next band is the least at one k-point, among the states within 0.1 eV of the edge.", "The moments are held in their order, which a real crystal may have lost at 300 K. Another order, even of nearly the same energy, can halve or double a heavy mass.", "Values are capped at 50 mₑ. A heavier mass is only rough, and the interpolation's noise can make it far too light.", "These masses can depend strongly on the U, and with the same U two codes differed by a quarter in one of our tests. Real carriers in such a crystal may hop as small polarons, which are left out.", "The remaining notes are on the crystal's structure and ground state.", "In our tests on oxides of divalent Mn or Ni, the gap in r²SCAN with a U was mostly too narrow, by up to 1.8 eV.", "r²SCAN+U can choose the wrong magnetic order, or give one to a crystal that really has none."], "caution": "Some of these results are doubtful; see the notes after them.", "structure": {"cell": {"a": 6.045, "b": 6.23, "c": 9.45, "beta": 129.16}, "sites": [["Ca", "2a", 0, 0.1552, 0], ["La", "2a", 0.4985, 0.1495, 0.4985], ["Mn", "2a", 0.2357, 0.3102, 0.7517], ["Nb", "2a", 0.8103, 0.3007, 0.2485], ["O", "2a", 0.0195, 0.0548, 0.7564], ["O", "2a", 0.1034, 0.2274, 0.5031], ["O", "2a", 0.1359, 0.3812, 0.2483], ["O", "2a", 0.5413, 0.1103, 0.2378], ["O", "2a", 0.6109, 0.2273, 0.9927], ["O", "2a", 0.6988, 0.424, 0.7496]], "relaxed_in": "r²SCAN+U (U = 1.7 eV on Mn)", "starting_structure": "a calculated one from the Alexandria database"}, "values": {"electron_mass_mₑ": 21, "electron_masses_by_direction_mₑ": {"at 5° from the normal to the ab plane": 14, "along b": 20, "at 5° from a": "over 50"}, "electron_density_of_states_mass_mₑ": 22, "effective_density_of_conduction_states_at_300_K_per_cm3": 2.6e+21, "distance_to_the_next_conduction_band_of_its_spin_eV": 0.0, "hole_mass_mₑ": 14, "hole_masses_by_direction_mₑ": {"at 10° from the normal to the bc plane": 5.2, "along b": "over 50", "at 10° from c": "over 50"}, "hole_density_of_states_mass_mₑ": 14, "effective_density_of_valence_states_at_300_K_per_cm3": 1.4e+21, "distance_to_the_next_valence_band_of_its_spin_eV": 0.0}, "ground_state": {"method": "r²SCAN+U", "program": "dft", "energy_above_hull_meV_per_atom": 50, "magnetic_order": "antiferromagnetic"}, "notes_on_the_results": {"notes": ["Electrons: 13.6 mₑ at 5° from the normal to the ab plane, 19.8 along b and 61 at 5° from a, with a harmonic mean of 21.3. Their density-of-states mass, with all bands and valleys, is 22.2 mₑ. Two bands of one spin meet at the edge, to within 5 meV.", "Holes: 5.19 mₑ at 10° from the normal to the bc plane, 83 along b and 150 at 10° from c, with a harmonic mean of 14.2. Their density-of-states mass, with all bands and valleys, is 14.3 mₑ. At the edge's own wavevector, the next band of its spin lies 0.17 eV lower. Among the states within 0.1 eV of the edge, that vertical distance falls to zero.", "The magnetic cell is twice as large as the crystal's primitive cell. That folds the bands, so the next band can be the same one, brought from another wavevector.", "The remaining notes are on the crystal's structure and ground state.", "The crystal lies 50 meV per atom above another structure of this formula, one from the Materials Project in space group Pc too but with its atoms arranged differently."], "on_the_method": {"known_error": "We have no test on magnets or on bands as narrow as its electrons' and holes', whose masses depend strongly on the functional and the U, and whose real carriers often hop as small polarons."}}, "run_times": {"this_property": ["r²SCAN+U single point with band energies, 8 runs (40 atoms, 75 k-points, spin-polarised): from 86 s (bands at 2 k-points) to 13 min (bands at 160 k-points) on 16 vCPUs (Intel Xeon), summing to 58 min.", "BoltzTraP2, band interpolation and Boltzmann transport (40 atoms, 22 bands, 388 irreducible k-points): 9 s on 4 vCPUs (AMD EPYC).", "Together these used 16 vCPU-hours."]}}